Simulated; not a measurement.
{"formula": "RbKUS4", "space_group": "Cmcm", "property": "Bader charges", "method": {"name": "r²SCAN+rVV10, with Bader's analysis of the density", "program": "our DFT code", "known_error": "In our tests on over 100 crystals, our DFT code's and VASP's mean charges of an element differed by 0.01 e in the median, and by about 0.3 e at most, in perchlorates, where our DFT code's match a calculation with all the electrons."}, "notes": ["A Bader charge is not an oxidation state: in a salt it's usually smaller, and in an alloy it also counts how the atoms share the space.", "Our own script averages the atoms' charges, and gives any maximum of the density on a bond between two like atoms of a non-metal or metalloid to those atoms.", "The values leave out spin–orbit coupling.", "The remaining notes are on the crystal's structure and ground state.", "The ground state's two gaps alone don't show whether spin–orbit coupling has inverted the bands.", "With spin–orbit coupling a gap in r²SCAN+rVV10 is usually too narrow, unless the bands are inverted, so it needn't be nearer the real one than the gap without."], "caution": "The crystal's structure or ground state is in some doubt; see the notes after the results.", "values": {"mean_charges_e": {"Rb": 0.84, "K": 0.86, "U": 2.15, "S": -0.96}, "mean_basin_volumes_Å3": {"Rb": 28.6, "K": 23.3, "U": 17.1, "S": 34.6}}, "structure": {"cell": {"a": 7.28, "b": 16.03, "c": 7.28}, "sites": [["Rb", "4c", 0, 0.1038, 0.25], ["K", "4c", 0, 0.3921, 0.25], ["U", "4c", 0, 0.7485, 0.25], ["S", "4c", 0, 0.5957, 0.25], ["S", "4c", 0, 0.9006, 0.25], ["S", "8d", 0.25, 0.25, 0]], "relaxed_in": "r²SCAN+rVV10", "starting_structure": "a calculated one from the Alexandria database"}, "ground_state": {"method": "r²SCAN+rVV10", "program": "our DFT code", "energy_above_hull_meV_per_atom": 55, "magnetic_order": "none"}, "notes_on_the_results": {"notes": ["The basins leave out 2% of the cell, where the density is under 0.001 electrons per bohr³.", "The remaining notes are on the crystal's structure and ground state.", "At its size, the gap in r²SCAN+rVV10 is typically 20 to 40% too narrow, by our tests, and can be under half the real one."]}, "run_times": {"this_property": ["Our DFT code, r²SCAN+rVV10 single point with Bader charges (14 atoms, 90 k-points): 87 s on 4 vCPUs (Intel Xeon)."]}}